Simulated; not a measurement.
{"reaction": "TiI4 + HF → TiFI3 + HI", "what": "Exchange of I in titanium tetraiodide with HF, in the gas", "about": "Each species is calculated as one uncharged molecule in vacuum, in its lowest form found, whatever its form in a real solid, liquid or vapour. Molecules are chosen to fill series, and some have never been made.", "series": ["Exchange of I in MI4 with HF, in the gas", "Exchange of X in TiX4 with HF, in the gas", "Exchange of I in TiI4 with a co-reactant, in the gas"], "method": {"program": "The DFT code, in Gaussian basis sets, with all electrons and scalar relativity (X2C).", "structures": "Shapes, conformers and spins were searched with the learned potential OrbMol-v2. The lowest few of each spin were then relaxed in PBE0-D3(BJ), which also gave the harmonic vibrations. That used x2c-TZVPPall on C and H, and the energies' basis on other atoms.", "energies": "Single points on those structures, each with a search for lower electronic states, in x2c-TZVPPall (quadruple zeta from K on) with added diffuse functions, and with no counterpoise correction. Open shells are unrestricted, and so is a singlet where that lowers it. Each species has the spin that is lowest in ωB97M-V, which is the main method. ωB97M(2) is a double hybrid.", "CCSD(T)": "On restricted Hartree–Fock orbitals, in x2c-TZVPPall, plus MP2's change on going to x2c-QZVPPall with added diffuse functions. Hf to Hg instead have cc-pwCVTZ-PP and cc-pwCVQZ-PP, with core potentials. The valence is correlated, with any shells just under it, and the rest is frozen. It isn't extrapolated to a complete basis.", "thermal_terms": "An ideal gas at 1 bar, of rigid rotors with PBE0-D3(BJ)'s unscaled harmonic vibrations. The entropy of modes under about 100 cm⁻¹ is damped by Grimme's formula. Only one conformer counts, so entropies and free energies of floppy molecules are rough. All the methods share these terms, and the spin–orbit shift.", "charges_and_bond_orders": "Intrinsic charges and spin populations come from the DFT code's own form of intrinsic atomic orbitals, and bond orders are Wiberg–Mayer indices in similar orbitals.", "spin_orbit_coupling": "Its shift is that of self-consistent two-component PBE0, in a triple-zeta basis with spin–orbit core potentials on heavy atoms. A light degenerate radical has its first-order lowering instead, and a free F, Cl or Br atom has its hydride's shift plus that lowering (an atom's from the DFT code's built-in PBE atom)."}, "check_against_measurements": "This reaction counts as unchecked, as the check had too few cases like it. On 30 measured exchange enthalpies (nearly all the mean, per ligand, of replacing all of a centre's halides, methyls or hydrides with HF or water), ωB97M-V is off by a mean of 5 kJ/mol (11%), and passes the marks that were set beforehand.", "check_of_the_search": "Of 139 random reactions that were searched again, with 2.5 times the effort and other random starts, 0 of 263 species and 2 of 32 saddles came out over 4 kJ/mol lower. The largest fall in a barrier was 41 kJ/mol (13%). The reaction enthalpies moved by a mean of 0.1 kJ/mol (0.04%). That leaves out 1 whose repeat hadn't ended.", "doubts": ["Some of these results are doubtful; see the notes after them."], "products_less_reactants": {"enthalpy_at_298_K_kJ_per_mol": {"ωB97M-V": -39.7, "PBE0-D3(BJ)": -22.1, "r²SCAN-D4": -34.9, "ωB97M(2)": -7.8, "CCSD(T)": -14.3}, "agreement": "The 5 values agree on its sign. They span 32 kJ/mol, or 80% of ωB97M-V's.", "its_parts_kJ_per_mol": {"ωB97M-V electronic energy": -31.9, "spin–orbit shift": 0.8, "PBE0-D3(BJ) zero-point energy": -6.7, "heating to 298 K": -1.9}, "PBE0-D3(BJ)_entropy_at_298_K_J_per_mol_K": 23, "ωB97M-V_Gibbs_energy_at_1_bar_kJ_per_mol": {"298 K": -47, "500 K": -53, "700 K": -59}, "D3(BJ)_dispersion's_part_of_PBE0's_value_kJ_per_mol": 9.7}, "barrier": {"path": "One step, in the reactant's spin, in which one molecule of the co-reactant binds to the centre, and passes a hydrogen to the leaving ligand's donor atom. No other mechanism was searched, and one may be faster. Any complex of the two reactants isn't calculated here. Where a Lewis acid meets a base such as NH3 or H2O, the barrier from their complex can be higher by 100 kJ/mol or more.", "search": "It's the lowest found in 16 tries with the learned potential OrbMol-v2, refined in PBE0-D3(BJ). It was followed downhill to both sides in PBE0-D3(BJ) too.", "check_against_measurements": "This kind of step is unchecked, as the check had no such case. A check on 9 measured activation energies (of β-hydride elimination from alkyls of B, Al and Ga, and of the decay of SiH4, Si2H6 and GeH4) missed its marks, as only 5 gave a saddle in PBE0. With ωB97M-V added for such saddles, 9 of the same cases give one, and ωB97M-V is off by a mean of 10 kJ/mol (6.3%), and most on Si2H6, whose saddle lies under its products. Its changes between like molecules are 83% off, and too few are clear for a verdict.", "from_the_separate_reactants_to_the_saddle_without_tunnelling": {"enthalpy_at_298_K_kJ_per_mol": {"ωB97M-V": 34.0, "PBE0-D3(BJ)": 30.9, "r²SCAN-D4": 19.9, "ωB97M(2)": 50.3, "CCSD(T)": 46.0}, "agreement": "The 5 values agree on its sign. They span 30 kJ/mol, or 89% of ωB97M-V's.", "its_parts_kJ_per_mol": {"ωB97M-V electronic energy": 46.8, "spin–orbit shift": -0.3, "PBE0-D3(BJ) zero-point energy": -8.0, "heating to 298 K": -4.4}, "PBE0-D3(BJ)_entropy_at_298_K_J_per_mol_K": -124, "ωB97M-V_Gibbs_energy_at_1_bar_kJ_per_mol": {"298 K": 71, "500 K": 97, "700 K": 122}, "D3(BJ)_dispersion's_part_of_PBE0's_value_kJ_per_mol": -6.3}, "saddle_in_PBE0-D3(BJ)": {"imaginary_wavenumber_cm⁻¹": 680, "breaking": [{"bond": "F–H", "length_Å": 1.221, "order": 0.29}, {"bond": "Ti–I", "length_Å": 3.049, "order": 0.35}], "forming": [{"bond": "I–H", "length_Å": 1.818, "order": 0.61}, {"bond": "Ti–F", "length_Å": 1.934, "order": 0.46}], "moving_hydrogen's_intrinsic_charge_e": 0.25, "centre's_intrinsic_charge_e": 1.02, "atoms_Å": "Ti 0.000 0.000 0.000; I -0.251 -2.520 0.012; I 1.253 0.354 -2.193; I 1.760 0.683 1.686; I -2.199 0.280 2.093; F -1.403 1.202 -0.573; H -2.041 1.058 0.458"}}, "rates": {"method": "Transition-state theory for this one path, with no tunnelling or recrossing, for a free precursor molecule in 100 Pa of the co-reactant. It's capped where the step or its reverse would outrun the collisions of hard spheres 5 Å across. Where the two bind by over about 90 kJ/mol, most of the precursor can be held as their complex, and reacts more slowly than this. It's the forward rate alone, in the high-pressure limit, so a small molecule at a reactor's pressure can be far slower, and a surface far faster. The rates aren't checked against measurements, and an error of 10 kJ/mol changes one 8-fold at 300 °C. The methods share their entropies, whose error can be tenfold too, and isn't in the spread.", "200 °C": {"log10_of_the_rate_per_s": {"ωB97M-V": -0.3, "PBE0-D3(BJ)": 0.1, "r²SCAN-D4": 1.3, "ωB97M(2)": -2.1, "CCSD(T)": -1.6}, "spread_across_methods_in_powers_of_ten": 3.4, "in_ωB97M-V": {"set_by": "the saddle", "ΔH_kJ_per_mol": 34, "log10_of_the_prefactor_of_exp(−ΔH/RT)_per_s": 3.4}}, "300 °C": {"log10_of_the_rate_per_s": {"ωB97M-V": 0.4, "PBE0-D3(BJ)": 0.7, "r²SCAN-D4": 1.7, "ωB97M(2)": -1.1, "CCSD(T)": -0.7}, "spread_across_methods_in_powers_of_ten": 2.8, "in_ωB97M-V": {"set_by": "the saddle", "ΔH_kJ_per_mol": 34, "log10_of_the_prefactor_of_exp(−ΔH/RT)_per_s": 3.5}}, "400 °C": {"log10_of_the_rate_per_s": {"ωB97M-V": 0.9, "PBE0-D3(BJ)": 1.2, "r²SCAN-D4": 2.0, "ωB97M(2)": -0.3, "CCSD(T)": 0.0}, "spread_across_methods_in_powers_of_ten": 2.4, "in_ωB97M-V": {"set_by": "the saddle", "ΔH_kJ_per_mol": 35, "log10_of_the_prefactor_of_exp(−ΔH/RT)_per_s": 3.6}}}, "species": [{"species": "TiI4", "name": "titanium tetraiodide", "formula": "I4Ti", "spin": "singlet", "starts_relaxed": {"by the learned potential": 16, "by DFT, until clearly higher": 3}, "in_PBE0-D3(BJ)": {"bonds_to_the_centre": [{"ligand": "I", "count": 4, "distances_Å": {"Ti–I": 2.528}, "bond_order": 1.17, "relaxed_force_constant_N_per_m": 177, "ligand's_intrinsic_charge_e": -0.21}], "angles_degrees": {"I–Ti–I": [109, 110]}, "centre's_charge_e": {"intrinsic": 0.85, "Bader": 1.71}, "dipole_moment_D": 0.0, "highest_filled_level_eV": -7.77, "orbital_gap_eV": 4.16, "zero_point_energy_kJ_per_mol": 8.7, "entropy_at_298_K_J_per_mol_K": 411, "strongest_harmonic_infrared_bands_[cm⁻¹,km/mol]": [[335, 206]], "atoms_Å": "Ti 0.000 0.000 0.000; I 0.604 -2.451 0.136; I 0.105 0.761 -2.408; I 1.634 1.349 1.380; I -2.341 0.344 0.891"}}, {"species": "HF", "name": "hydrogen fluoride", "formula": "HF", "smiles": "F", "spin": "singlet"}, {"species": "TiFI3", "name": "fluorotriiodotitanium", "formula": "FI3Ti", "spin": "singlet", "starts_relaxed": {"by the learned potential": 16, "by DFT, until clearly higher": 3}, "in_PBE0-D3(BJ)": {"bonds_to_the_centre": [{"ligand": "F", "count": 1, "distances_Å": {"Ti–F": 1.731}, "bond_order": 0.94, "relaxed_force_constant_N_per_m": 469, "ligand's_intrinsic_charge_e": -0.41}, {"ligand": "I", "count": 3, "distances_Å": {"Ti–I": 2.535}, "bond_order": 1.15, "relaxed_force_constant_N_per_m": 178, "ligand's_intrinsic_charge_e": -0.23}], "angles_degrees": {"F–Ti–I": [109, 110], "I–Ti–I": [109]}, "centre's_charge_e": {"intrinsic": 1.1, "Bader": 1.91}, "dipole_moment_D": 0.66, "highest_filled_level_eV": -7.83, "orbital_gap_eV": 4.17, "zero_point_energy_kJ_per_mol": 12.9, "entropy_at_298_K_J_per_mol_K": 401, "strongest_harmonic_infrared_bands_[cm⁻¹,km/mol]": [[217, 1], [346, 180], [774, 143]], "atoms_Å": "Ti 0.000 0.000 0.000; F 1.260 -0.947 -0.716; I 0.767 2.406 0.215; I -0.546 -0.920 2.298; I -2.068 -0.100 -1.462"}}, {"species": "HI", "name": "hydrogen iodide", "formula": "HI", "smiles": "I", "spin": "singlet"}], "notes_on_the_results": {"doubts": ["ωB97M-V's reaction energy is 25 kJ/mol below CCSD(T)'s -6 (both electronic), so the main value is unsure."]}, "run_times": ["search over shapes, conformers and spins, with the learned potential OrbMol-v2, 4 runs (2 to 5 atoms): 10 to 29 s each on 4 vCPUs (AMD EPYC).", "PBE0-D3(BJ) relaxations and vibrations, in the DFT code, 2 runs (5 atoms): 496 to 514 s each on 8 vCPUs (AMD EPYC).", "single points in four functionals, with PBE0's charges and bond orders, in the DFT code, 3 runs (5 to 7 atoms): 117 to 405 s each on 8 vCPUs (AMD EPYC).", "PBE0-D3(BJ) relaxations and vibrations, in the DFT code, 2 runs (2 atoms): 4 to 9 s each on 4 vCPUs (AMD EPYC).", "single points in four functionals, with PBE0's charges and bond orders, in the DFT code, 2 runs (2 atoms): 8 to 9 s each on 4 vCPUs (AMD EPYC).", "PBE0 single points without and with spin–orbit coupling, in the DFT code, 4 runs (2 to 5 atoms): 3 to 20 s each on 4 vCPUs (AMD EPYC).", "CCSD(T) in a triple-zeta basis, and MP2 in a quadruple-zeta one, in the DFT code, 3 runs (5 to 7 atoms): 76 to 255 s each on 16 vCPUs (AMD EPYC).", "CCSD(T) in a triple-zeta basis, and MP2 in a quadruple-zeta one, in the DFT code, 2 runs (2 atoms): 3 s each on 4 vCPUs (AMD EPYC).", "search for the saddle point, with the learned potential OrbMol-v2 (7 atoms): 65 s on 4 vCPUs (AMD EPYC).", "PBE0-D3(BJ) saddle search and vibrations, in the DFT code (7 atoms): 1,155 s on 8 vCPUs (AMD EPYC).", "PBE0 single points without and with spin–orbit coupling, in the DFT code (7 atoms): 32 s on 8 vCPUs (AMD EPYC)."]}